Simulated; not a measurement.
{"formula": "SrSn2F6", "space_group": "C2/c", "property": "band gap under pressure", "method": {"name": "r²SCAN, from cells of slightly less and more volume with the shape and atoms relaxed, at 0 K", "program": "dft", "known_error": "In our tests of r²SCAN on nine mostly stiff crystals without moments, the gap's dE/d ln V was on average 1.0 eV from the measured one and its dE/dP 7 meV per GPa, though a soft crystal's error per GPa can be many times that."}, "notes": ["The slopes leave out spin–orbit coupling, which can change them.", "The remaining notes are on the crystal's structure and ground state.", "The gap of a halide in r²SCAN is typically 25 to 35% too narrow, by our tests."], "caution": "Some of these results are doubtful; see the notes after them.", "values": {"gap_slope_with_pressure_meV_per_GPa": -129, "gap_slope_with_log_volume_eV": 2.73, "least_direct_gap_slope_with_log_volume_eV": 3.66, "hydrostatic_bulk_modulus_GPa": 21.2}, "structure": {"cell": {"a": 9.758, "b": 11.826, "c": 5.531, "beta": 106.26}, "sites": [["Sr", "4e", 0, 0.131, 0.25], ["Sn", "8f", 0.1793, 0.3903, 0.074], ["F", "8f", 0.1343, 0.1992, 0.9556], ["F", "8f", 0.142, 0.3145, 0.3831], ["F", "8f", 0.1463, 0.0321, 0.6404]], "relaxed_in": "r²SCAN", "starting_structure": "a calculated one from the Alexandria database"}, "ground_state": {"method": "r²SCAN", "program": "dft", "energy_above_hull_meV_per_atom": 38, "band_gap_eV": 4.04, "band_gap_with_spin_orbit_eV": 4.02, "magnetic_order": "none"}, "notes_on_the_results": {"notes": ["With 2% less and more volume (steps of 0.02 in ln V), and the shape and atoms relaxed, the pressure changes by +0.46 and −0.39 GPa, which is a bulk modulus of 21.2 GPa. Each 1% of volume changes a by 0.27%, b by 0.06% and c by 0.57%, and the angles too.", "The r²SCAN gap changes by −57 meV when squeezed and by +52 meV when stretched, so dE/d ln V is 2.73 eV and dE/dP is −128.6 meV per GPa.", "The least direct gap changes by −77 meV when squeezed and by +70 meV when stretched, so its dE/d ln V is 3.66 eV and its dE/dP is −172.6 meV per GPa.", "In this method a strain lowers the structure's energy, so it is mechanically unstable, and these results are for it with its symmetry kept.", "The remaining notes are on the crystal's structure and ground state.", "The crystal lies 38 meV per atom above another structure of this formula, one built by analogy in space group P-1."]}, "run_times": {"this_property": ["r²SCAN relaxation in a fixed cell, 7 runs (18 atoms, 144 k-points): from 15 s (2 steps) to 27 s (5 steps) on 16 vCPUs (AMD EPYC), summing to 2.5 min.", "r²SCAN single point with band energies, 3 runs (18 atoms, 36 k-points, bands at 65 k-points): 9 to 12 s each on 16 vCPUs (AMD EPYC), summing to 30 s.", "Together these used 47 vCPU-minutes."]}}